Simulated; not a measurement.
{"material": "amorphous SiO₂/largely crystalline HfO₂ with an oxide layer of 50% La and 50% Y", "family": "dipole layers between amorphous silica and largely crystalline hafnia", "design": {"dopant": "Y", "codopant": "La", "share": 50}, "added_cations_1e14_per_cm2": {"La": 3.63, "Y": 3.63}, "method": "Learned potentials made this structure. NEP89 quenched the two films, and PET-MAD relaxed them, and then, with every mass set to 25 u, melted the middle of the stack at 5000 K, held it at 3200 K for 4.5 ps, cooled it to 1400 K in 9 ps and then to 100 K, and relaxed it. r²SCAN at 500 eV (PAW, Γ point, dipole correction) then relaxed it for up to 12 steps, towards 0.12 eV/Å. Atoms tagged 0 stayed where the potentials put them, and those tagged 2 moved as one body. The undoped stacks' and crystalline oxides' values were calculated beforehand in the DFT code, with the same PAW files. A threshold shift is the vacuum step of a blank, which is the same stack with a layer of HfO₂, less this stack's.", "check_against_measurements": "This method missed its check: for six elements, differences between mean shifts were 0.32 V off, where 0.25 was allowed and predicting no change gives 0.44. That supports a large change's direction, and not its size. The other quantities are unchecked. Measured with Y alone, in other stacks: −0.14 V for 0.1 nm of its oxide, and −0.22 V for 0.7 nm (Zheng et al., IEEE Transactions on Electron Devices, 2022).", "limits": "There is no silicon channel, gate metal or fixed charge, and the layer was put at the interface by hand. The potentials have no explicit long-range electrostatics. PET-MAD's energies favour large dipoles more than r²SCAN's do, so it probably exaggerates differences between layers. The slab's free faces can set its gap. The melt's height is fixed by an assumed volume for each oxide, which the added thickness mostly repeats.", "note": "This is one small glass. Its step scatters from glass to glass by 0.6 to 1.2 V, depending on the layer, so only the mean of many is a prediction. A state's shares are as the DFT code divides it among the atoms, and another division would give other shares.", "zero_of_the_shifts": "The blank only adds HfO₂ to HfO₂, which should shift nothing, yet its vacuum step lies 0.26 ± 0.05 V from that of the stack with no layer, for an unknown cause. So the zero of these shifts is unsure by about that much, and those from the blank were mostly more negative than the measured ones.", "threshold_shift_of_all_cells_V": {"mean": -0.47, "standard_error": 0.073, "cells": 127, "mean_from_the_stack_with_no_layer": -0.209}, "r2SCAN": {"vacuum_step_hafnia_less_silica_eV": -1.286, "slab_gap_eV": 4.365, "highest_filled_state_shares": {"O": 0.95, "Si": 0.0, "Hf": 0.04, "Y": 0.0, "La": 0.0}, "lowest_empty_state_shares": {"O": 0.48, "Si": 0.03, "Hf": 0.08, "Y": 0.26, "La": 0.15}, "threshold_shift_V": -0.41, "largest_force_left_eV_per_angstrom": 0.118, "dopants": {"La": {"effective_coordination_number": 4.57, "oxygen_bond_angstrom": 2.392, "share_of_its_oxygens_on_Si": 0.57, "share_of_its_oxygens_on_Hf": 0.36}, "Y": {"effective_coordination_number": 4.99, "oxygen_bond_angstrom": 2.264, "share_of_its_oxygens_on_Si": 0.12, "share_of_its_oxygens_on_Hf": 0.82}}, "Si_O_Si_bridges": 43, "oxygens_on_one_Si": 10, "O_O_bonds": 0}, "structure_from_the_learned_potentials": {"cell_angstrom": [10.5, 10.5, 29.0], "elements": "O O O O O Si Si O O O O O O O Si O O Si O O O Si Si Si Si O O Si O O O Si O Si O O O O O O O Si O O O Si O Si O O Si Si O O Si O Si O O Si Si O O O Si O Si O O Si O Si O O O O Hf Hf O Hf Hf O O O O O O O O Hf O O Hf Hf O Hf O Hf Hf O O O Hf O Hf Hf O Hf O Hf O O O O Hf O Hf Hf O Hf O Hf O Hf O O O O O O O O O O O O O O O Hf Hf Hf O O O Y La La O Y Y O O O O O O O La O La Y O O", "tags": "00010000110000011110000101110100111110010010011010111110110100111001111021121221221111122221212221111121122211212212122211121112221211222121211211111111111111111111", "positions_angstrom": [[8.595, 2.858, 5.145], [7.49, 2.323, 7.455], [4.572, 2.184, 7.739], [3.094, 6.893, 15.024], [8.938, 7.068, 8.396], [7.246, 3.088, 6.046], [4.482, 1.883, 6.15], [7.182, 4.684, 6.328], [5.888, 9.91, 11.912], [5.942, 0.255, 9.391], [0.291, 10.341, 7.809], [3.583, 8.041, 5.693], [9.866, 8.601, 6.103], [5.073, 6.066, 6.257], [10.054, 2.414, 5.747], [0.938, 5.679, 9.509], [7.564, 4.285, 17.777], [4.766, 1.416, 9.188], [3.512, 4.849, 9.734], [5.875, 2.416, 5.466], [7.478, 7.368, 6.295], [3.532, 6.531, 6.297], [8.811, 2.454, 8.377], [4.875, 10.384, 13.142], [6.568, 6.095, 6.831], [8.625, 3.611, 9.456], [1.976, 8.846, 10.224], [5.81, 5.116, 13.05], [2.935, 6.519, 7.817], [3.08, 3.458, 11.909], [10.207, 0.818, 5.409], [3.209, 9.513, 6.28], [1.197, 5.722, 16.507], [9.733, 10.191, 11.913], [5.854, 2.551, 16.173], [5.464, 4.69, 11.523], [8.966, 1.127, 9.246], [2.65, 5.409, 5.483], [6.499, 6.269, 8.452], [5.003, 2.62, 10.225], [4.184, 0.282, 5.905], [2.167, 3.931, 6.024], [0.434, 7.142, 11.589], [8.343, 9.506, 7.922], [10.048, 2.59, 7.357], [7.725, 6.864, 9.459], [2.74, 7.875, 12.637], [9.527, 10.202, 8.819], [8.69, 6.087, 10.572], [0.786, 3.398, 5.321], [3.87, 7.583, 13.783], [6.086, 2.552, 14.605], [9.68, 9.57, 10.341], [4.513, 8.693, 10.033], [1.502, 8.352, 11.69], [2.064, 4.099, 7.658], [3.228, 9.494, 9.456], [4.711, 8.979, 14.05], [1.741, 9.798, 5.685], [10.39, 5.824, 10.778], [8.673, 8.107, 7.127], [3.147, 9.31, 7.883], [8.737, 9.66, 13.099], [9.806, 1.315, 11.893], [5.93, 9.399, 10.36], [3.262, 2.797, 5.619], [2.335, 5.307, 8.729], [7.06, 8.219, 10.155], [3.394, 0.616, 9.658], [4.181, 3.894, 10.86], [0.76, 9.635, 12.375], [0.245, 10.005, 6.219], [4.017, 2.68, 23.789], [5.122, 2.753, 19.943], [2.357, 1.165, 17.98], [1.576, 2.679, 23.849], [8.917, 0.914, 19.623], [2.725, 4.429, 23.424], [9.225, 7.928, 21.835], [1.189, 9.684, 18.423], [0.136, 6.178, 22.325], [9.266, 9.684, 23.785], [10.307, 4.59, 18.39], [4.845, 4.601, 17.841], [2.365, 4.348, 18.198], [0.336, 2.86, 16.626], [10.396, 6.33, 20.226], [9.265, 2.683, 23.787], [6.824, 2.681, 23.842], [2.724, 0.928, 23.422], [6.505, 0.931, 22.024], [7.306, 9.402, 16.107], [7.971, 4.43, 23.416], [3.798, 4.426, 19.713], [1.575, 9.677, 23.848], [0.138, 2.68, 22.319], [9.228, 0.937, 21.831], [1.521, 1.405, 15.989], [3.797, 0.944, 19.677], [7.891, 9.55, 19.35], [2.586, 2.659, 20.042], [10.255, 2.617, 20.209], [2.724, 7.927, 23.425], [5.117, 9.677, 20.192], [1.021, 2.751, 18.687], [5.386, 6.181, 22.315], [6.5, 4.431, 22.025], [7.972, 7.93, 23.417], [5.39, 7.991, 18.119], [6.487, 9.782, 17.902], [3.977, 0.931, 21.837], [5.188, 6.119, 20.071], [6.824, 6.181, 23.84], [4.018, 9.683, 23.794], [9.167, 7.953, 19.731], [3.976, 7.935, 21.838], [1.236, 6.185, 18.628], [7.974, 0.931, 23.414], [1.253, 0.93, 22.033], [0.14, 9.678, 22.318], [7.855, 6.549, 19.173], [6.378, 2.586, 18.147], [10.418, 7.92, 18.094], [5.387, 2.68, 22.316], [7.676, 2.61, 14.206], [5.055, 6.532, 13.369], [2.659, 9.732, 19.787], [1.251, 4.431, 22.037], [1.577, 6.178, 23.855], [4.02, 6.181, 23.791], [10.384, 9.649, 20.163], [6.825, 9.681, 23.843], [7.689, 2.491, 19.79], [3.432, 0.38, 12.724], [9.222, 4.436, 21.832], [3.973, 4.435, 21.835], [9.266, 6.18, 23.796], [7.724, 1.066, 17.717], [1.253, 7.925, 22.036], [6.29, 6.081, 17.955], [5.386, 9.682, 22.319], [3.94, 7.964, 19.659], [10.406, 0.88, 18.286], [6.502, 7.932, 22.026], [6.798, 6.381, 16.124], [1.044, 7.694, 15.7], [7.611, 7.547, 14.402], [8.42, 3.456, 11.663], [0.316, 1.139, 14.47], [9.579, 4.803, 16.359], [8.671, 4.464, 19.763], [5.284, 3.902, 14.042], [7.381, 5.362, 13.166], [1.247, 9.804, 16.351], [9.618, 6.767, 15.196], [10.395, 4.508, 11.706], [5.148, 0.794, 18.136], [2.723, 2.718, 15.143], [1.702, 1.829, 12.594], [2.683, 6.18, 20.003], [8.618, 0.641, 15.098], [3.197, 4.617, 16.1], [5.66, 1.063, 13.979], [2.431, 7.856, 18.103]]}, "structure_after_r2SCAN": {"cell_angstrom": [10.5, 10.5, 29.0], "elements": "O O O O O Si Si O O O O O O O Si O O Si O O O Si Si Si Si O O Si O O O Si O Si O O O O O O O Si O O O Si O Si O O Si Si O O Si O Si O O Si Si O O O Si O Si O O Si O Si O O O O Hf Hf O Hf Hf O O O O O O O O Hf O O Hf Hf O Hf O Hf Hf O O O Hf O Hf Hf O Hf O Hf O O O O Hf O Hf Hf O Hf O Hf O Hf O O O O O O O O O O O O O O O Hf Hf Hf O O O Y La La O Y Y O O O O O O O La O La Y O O", "tags": "00010000110000011110000101110100111110010010011010111110110100111001111021121221221111122221212221111121122211212212122211121112221211222121211211111111111111111111", "positions_angstrom": [[8.595, 2.858, 5.145], [7.49, 2.323, 7.455], [4.572, 2.184, 7.739], [3.425, 6.822, 14.875], [8.938, 7.068, 8.396], [7.246, 3.088, 6.046], [4.482, 1.883, 6.15], [7.182, 4.684, 6.328], [5.968, 9.974, 11.81], [5.948, 0.232, 9.295], [0.291, 10.341, 7.809], [3.583, 8.041, 5.693], [9.866, 8.601, 6.103], [5.073, 6.066, 6.257], [10.054, 2.414, 5.747], [0.955, 5.671, 9.511], [7.775, 4.347, 17.424], [4.777, 1.398, 9.162], [3.569, 4.847, 9.66], [5.875, 2.416, 5.466], [7.478, 7.368, 6.295], [3.532, 6.531, 6.297], [8.811, 2.454, 8.377], [4.882, 10.436, 12.971], [6.568, 6.095, 6.831], [8.638, 3.642, 9.41], [1.998, 8.811, 10.195], [5.952, 5.209, 12.857], [2.935, 6.519, 7.817], [3.209, 3.608, 11.898], [10.207, 0.818, 5.409], [3.209, 9.513, 6.28], [1.407, 5.772, 16.133], [9.81, 10.229, 11.85], [5.936, 2.635, 15.924], [5.63, 4.706, 11.344], [8.943, 1.123, 9.237], [2.65, 5.409, 5.483], [6.499, 6.269, 8.452], [5.028, 2.587, 10.211], [4.184, 0.282, 5.905], [2.167, 3.931, 6.024], [0.459, 7.132, 11.584], [8.343, 9.506, 7.922], [10.048, 2.59, 7.357], [7.736, 6.845, 9.454], [2.732, 7.872, 12.657], [9.527, 10.202, 8.819], [8.727, 6.087, 10.555], [0.786, 3.398, 5.321], [4.045, 7.613, 13.624], [6.115, 2.614, 14.359], [9.711, 9.555, 10.313], [4.534, 8.69, 10.023], [1.525, 8.342, 11.662], [2.064, 4.099, 7.658], [3.245, 9.486, 9.452], [4.768, 9.056, 13.908], [1.741, 9.798, 5.685], [10.409, 5.816, 10.779], [8.673, 8.107, 7.127], [3.147, 9.31, 7.883], [8.774, 9.757, 13.006], [9.935, 1.338, 11.729], [5.963, 9.397, 10.29], [3.262, 2.797, 5.619], [2.335, 5.307, 8.729], [7.083, 8.205, 10.14], [3.397, 0.614, 9.635], [4.284, 3.933, 10.786], [0.788, 9.615, 12.349], [0.245, 10.005, 6.219], [4.277, 2.743, 23.393], [5.36, 2.825, 19.608], [2.552, 1.203, 17.651], [1.836, 2.742, 23.454], [9.169, 0.983, 19.229], [2.985, 4.492, 23.028], [9.485, 7.992, 21.44], [1.437, 9.726, 18.043], [0.397, 6.241, 21.93], [9.526, 9.747, 23.39], [10.538, 4.664, 18.022], [5.067, 4.661, 17.51], [2.586, 4.419, 17.834], [0.58, 2.962, 16.261], [10.645, 6.402, 19.837], [9.525, 2.746, 23.392], [7.084, 2.744, 23.447], [2.984, 0.992, 23.027], [6.765, 0.994, 21.629], [7.479, 9.442, 15.88], [8.231, 4.494, 23.021], [4.029, 4.504, 19.342], [1.836, 9.74, 23.452], [0.398, 2.744, 21.924], [9.488, 1.0, 21.436], [1.706, 1.418, 15.667], [3.993, 1.015, 19.31], [8.143, 9.622, 19.017], [2.817, 2.736, 19.665], [10.504, 2.657, 19.806], [2.984, 7.991, 23.03], [5.393, 9.728, 19.776], [1.257, 2.842, 18.296], [5.647, 6.244, 21.92], [6.761, 4.494, 21.63], [8.232, 7.993, 23.022], [5.58, 8.036, 17.76], [6.64, 9.829, 17.674], [4.237, 0.994, 21.442], [5.436, 6.181, 19.706], [7.085, 6.244, 23.445], [4.278, 9.746, 23.399], [9.414, 8.021, 19.338], [4.236, 7.998, 21.443], [1.469, 6.254, 18.238], [8.234, 0.994, 23.019], [1.513, 0.993, 21.638], [0.4, 9.742, 21.923], [8.104, 6.635, 18.768], [6.58, 2.67, 17.852], [10.649, 7.98, 17.694], [5.647, 2.744, 21.921], [7.693, 2.594, 13.929], [5.235, 6.673, 13.018], [2.908, 9.784, 19.422], [1.511, 4.494, 21.642], [1.838, 6.241, 23.46], [4.28, 6.244, 23.396], [10.647, 9.727, 19.76], [7.086, 9.745, 23.448], [7.942, 2.56, 19.441], [3.433, 0.33, 12.476], [9.482, 4.5, 21.437], [4.234, 4.498, 21.44], [9.526, 6.243, 23.401], [7.902, 1.135, 17.39], [1.513, 7.988, 21.641], [6.507, 6.134, 17.592], [5.646, 9.745, 21.924], [4.158, 8.016, 19.276], [10.586, 0.917, 17.797], [6.763, 7.995, 21.631], [6.914, 6.449, 15.759], [1.283, 7.736, 15.298], [7.815, 7.654, 14.113], [8.469, 3.408, 11.617], [0.421, 1.203, 14.225], [9.836, 4.887, 15.981], [8.907, 4.544, 19.383], [5.362, 4.043, 13.878], [7.521, 5.385, 13.011], [1.509, 9.816, 15.975], [9.828, 6.847, 14.881], [10.451, 4.501, 11.707], [5.341, 0.878, 17.802], [2.906, 2.689, 14.792], [1.8, 1.915, 12.35], [2.918, 6.244, 19.624], [8.757, 0.739, 15.049], [3.447, 4.611, 15.73], [5.564, 1.183, 13.765], [2.659, 7.924, 17.74]]}, "run_times": ["melt and quench of 2 cells with the learned potential PET-MAD, 64 runs (164 atoms): 2,555 to 6,030 s each on 4 vCPUs (AMD EPYC, Intel Xeon).", "r²SCAN relaxation, 128 runs (164 atoms): 91 to 1,056 s each on 16 vCPUs (AMD EPYC, Intel Xeon).", "HSE06 single point, 4 runs (164 atoms): 394 to 1,043 s each on 16 vCPUs (AMD EPYC, Intel Xeon)."]}